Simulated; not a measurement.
{"series": "dissociative adsorption, as the face changes (reaction: PH₃(g) → PH₂* + H*; crystal: Si; cover of the other sites: none)", "what_changes": "the face", "about": "These values are gathered from the members' own records, and the series may have further members that aren't given here. A pair of members is compared in the methods that have both. The methods disagree on it if two put it in opposite orders, each by more than any stated margin, and it's otherwise too close to tell if one is within that margin. Signs are counted likewise. A percentage is null where the mean size is within the margin. Agreement between methods doesn't show that they're right.", "quantities": [{"quantity": "the barrier from the lowest earlier minimum on the surface to the saddle, in eV", "methods_and_checks": ["Plane-wave PAW DFT on slabs in the DFT code, with no zero-point terms. A learned potential proposed the structures, r²SCAN+rVV10 converged them, and any other method is a single point on those. This sort of step missed our check against measurements. Against 3 measured activation energies of hydrides' and HCl's sticking on Si(001) and Ge(001), with zero-point terms added and the lowest of our mechanisms for each, r²SCAN+rVV10 was off by 0.33 eV on average (98% of their mean size), and too low in each. On the same structures the error was 0.26 eV (77%) in HSE06-D3(BJ), 0.21 eV (62%) in rev-vdW-DF2, 0.19 eV (57%) in RPBE. An apparent activation energy of sticking is only a rough measure of the saddle's energy from the gas. RPBE has no dispersion term, so can put a state that dispersion binds, as it does a large adsorbed molecule, far too high. The methods' agreement is therefore also counted without it."], "members": [{"member": "(001)-2×1 in a cell of four dimers, at the two atoms of one dimer (bare Si and bare Si)", "r²SCAN+rVV10": 0.71, "HSE06-D3(BJ)": 0.79, "rev-vdW-DF2": 0.69, "RPBE": 0.66}, {"member": "(001)-2×1 with rebonded SB steps, at two neighbouring rebonded atoms at a step's foot (bare Si and bare Si)", "note": "Its own record lists a doubt.", "r²SCAN+rVV10": 0.21, "HSE06-D3(BJ)": 0.26, "rev-vdW-DF2": 0.22, "RPBE": 0.23}, {"member": "(001)-2×1, at the two atoms of one dimer (bare Si and bare Si)", "r²SCAN+rVV10": 0.71, "HSE06-D3(BJ)": 0.79, "rev-vdW-DF2": 0.69, "RPBE": 0.67}, {"member": "(111)-2×2 with adatoms, at an adatom and the nearest rest atom (bare Si and bare Si)", "note": "Its own record lists a doubt.", "r²SCAN+rVV10": 0.22, "HSE06-D3(BJ)": 0.26, "rev-vdW-DF2": 0.09, "RPBE": 0.12}], "agreement": {"margin": 0.03, "all methods but RPBE": {"on_each_member's_sign": {"agree": 4, "disagree": 0}, "on_each_pair's_order": {"agree": 4, "disagree": 0, "too_close_to_tell": 2}}, "all methods": {"on_each_member's_sign": {"agree": 4, "disagree": 0}, "on_each_pair's_order": {"agree": 4, "disagree": 0, "too_close_to_tell": 2}}, "HSE06-D3(BJ) against r²SCAN+rVV10": {"on_each_member's_sign": {"agree": 4, "disagree": 0}, "on_each_pair's_order": {"agree": 4, "disagree": 0, "too_close_to_tell": 2}, "mean_difference": 0.0625, "mean_absolute_difference_as_percent_of_the_mean_size": 13.5, "mean_absolute_difference_in_changes_between_members_as_percent_of_their_mean_size": 7.5}, "rev-vdW-DF2 against r²SCAN+rVV10": {"on_each_member's_sign": {"agree": 4, "disagree": 0}, "on_each_pair's_order": {"agree": 4, "disagree": 0, "too_close_to_tell": 2}, "mean_difference": -0.04, "mean_absolute_difference_as_percent_of_the_mean_size": 9.7, "mean_absolute_difference_in_changes_between_members_as_percent_of_their_mean_size": 21.1}, "RPBE against r²SCAN+rVV10": {"on_each_member's_sign": {"agree": 4, "disagree": 0}, "on_each_pair's_order": {"agree": 4, "disagree": 0, "too_close_to_tell": 2}, "mean_difference": -0.0425, "mean_absolute_difference_as_percent_of_the_mean_size": 11.4, "mean_absolute_difference_in_changes_between_members_as_percent_of_their_mean_size": 18.6}}}, {"quantity": "the largest rise on the whole way from the reactants to the products, any desorption included, in eV", "methods_and_checks": ["Plane-wave PAW DFT on slabs in the DFT code, with no zero-point terms. A learned potential proposed the structures, r²SCAN+rVV10 converged them, and any other method is a single point on those. This sort of step missed our check against measurements. Against 3 measured activation energies of hydrides' and HCl's sticking on Si(001) and Ge(001), with zero-point terms added and the lowest of our mechanisms for each, r²SCAN+rVV10 was off by 0.33 eV on average (98% of their mean size), and too low in each. On the same structures the error was 0.26 eV (77%) in HSE06-D3(BJ), 0.21 eV (62%) in rev-vdW-DF2, 0.19 eV (57%) in RPBE. An apparent activation energy of sticking is only a rough measure of the saddle's energy from the gas. RPBE has no dispersion term, so can put a state that dispersion binds, as it does a large adsorbed molecule, far too high. The methods' agreement is therefore also counted without it."], "members": [{"member": "(001)-2×1 in a cell of four dimers, at the two atoms of one dimer (bare Si and bare Si)", "r²SCAN+rVV10": 0.71, "HSE06-D3(BJ)": 0.79, "rev-vdW-DF2": 0.69, "RPBE": 0.66}, {"member": "(001)-2×1 with rebonded SB steps, at two neighbouring rebonded atoms at a step's foot (bare Si and bare Si)", "note": "Its own record lists a doubt.", "r²SCAN+rVV10": 0.21, "HSE06-D3(BJ)": 0.26, "rev-vdW-DF2": 0.22, "RPBE": 0.23}, {"member": "(001)-2×1, at the two atoms of one dimer (bare Si and bare Si)", "r²SCAN+rVV10": 0.71, "HSE06-D3(BJ)": 0.79, "rev-vdW-DF2": 0.69, "RPBE": 0.67}, {"member": "(111)-2×2 with adatoms, at an adatom and the nearest rest atom (bare Si and bare Si)", "note": "Its own record lists a doubt.", "r²SCAN+rVV10": 0.22, "HSE06-D3(BJ)": 0.26, "rev-vdW-DF2": 0.09, "RPBE": 0.12}], "agreement": {"margin": 0.03, "all methods but RPBE": {"on_each_member's_sign": {"agree": 4, "disagree": 0}, "on_each_pair's_order": {"agree": 4, "disagree": 0, "too_close_to_tell": 2}}, "all methods": {"on_each_member's_sign": {"agree": 4, "disagree": 0}, "on_each_pair's_order": {"agree": 4, "disagree": 0, "too_close_to_tell": 2}}, "HSE06-D3(BJ) against r²SCAN+rVV10": {"on_each_member's_sign": {"agree": 4, "disagree": 0}, "on_each_pair's_order": {"agree": 4, "disagree": 0, "too_close_to_tell": 2}, "mean_difference": 0.0625, "mean_absolute_difference_as_percent_of_the_mean_size": 13.5, "mean_absolute_difference_in_changes_between_members_as_percent_of_their_mean_size": 7.5}, "rev-vdW-DF2 against r²SCAN+rVV10": {"on_each_member's_sign": {"agree": 4, "disagree": 0}, "on_each_pair's_order": {"agree": 4, "disagree": 0, "too_close_to_tell": 2}, "mean_difference": -0.04, "mean_absolute_difference_as_percent_of_the_mean_size": 9.7, "mean_absolute_difference_in_changes_between_members_as_percent_of_their_mean_size": 21.1}, "RPBE against r²SCAN+rVV10": {"on_each_member's_sign": {"agree": 4, "disagree": 0}, "on_each_pair's_order": {"agree": 4, "disagree": 0, "too_close_to_tell": 2}, "mean_difference": -0.0425, "mean_absolute_difference_as_percent_of_the_mean_size": 11.4, "mean_absolute_difference_in_changes_between_members_as_percent_of_their_mean_size": 18.6}}}, {"quantity": "the saddle's energy from the gas, in eV", "methods_and_checks": ["Plane-wave PAW DFT on slabs in the DFT code, with no zero-point terms. A learned potential proposed the structures, r²SCAN+rVV10 converged them, and any other method is a single point on those. This sort of step missed our check against measurements. Against 3 measured activation energies of hydrides' and HCl's sticking on Si(001) and Ge(001), with zero-point terms added and the lowest of our mechanisms for each, r²SCAN+rVV10 was off by 0.33 eV on average (98% of their mean size), and too low in each. On the same structures the error was 0.26 eV (77%) in HSE06-D3(BJ), 0.21 eV (62%) in rev-vdW-DF2, 0.19 eV (57%) in RPBE. An apparent activation energy of sticking is only a rough measure of the saddle's energy from the gas. RPBE has no dispersion term, so can put a state that dispersion binds, as it does a large adsorbed molecule, far too high. The methods' agreement is therefore also counted without it."], "members": [{"member": "(001)-2×1 in a cell of four dimers, at the two atoms of one dimer (bare Si and bare Si)", "r²SCAN+rVV10": -0.58, "HSE06-D3(BJ)": -0.63, "rev-vdW-DF2": -0.45, "RPBE": -0.04}, {"member": "(001)-2×1 with rebonded SB steps, at two neighbouring rebonded atoms at a step's foot (bare Si and bare Si)", "note": "Its own record lists a doubt.", "r²SCAN+rVV10": -1.14, "HSE06-D3(BJ)": -1.26, "rev-vdW-DF2": -0.95, "RPBE": -0.56}, {"member": "(001)-2×1, at the two atoms of one dimer (bare Si and bare Si)", "r²SCAN+rVV10": -0.59, "HSE06-D3(BJ)": -0.63, "rev-vdW-DF2": -0.45, "RPBE": -0.04}, {"member": "(111)-2×2 with adatoms, at an adatom and the nearest rest atom (bare Si and bare Si)", "note": "Its own record lists a doubt.", "r²SCAN+rVV10": -0.38, "HSE06-D3(BJ)": -0.58, "rev-vdW-DF2": -0.31, "RPBE": 0.14}], "agreement": {"margin": 0.03, "all methods but RPBE": {"on_each_member's_sign": {"agree": 4, "disagree": 0}, "on_each_pair's_order": {"agree": 5, "disagree": 0, "too_close_to_tell": 1}}, "all methods": {"on_each_member's_sign": {"agree": 3, "disagree": 1}, "on_each_pair's_order": {"agree": 5, "disagree": 0, "too_close_to_tell": 1}}, "HSE06-D3(BJ) against r²SCAN+rVV10": {"on_each_member's_sign": {"agree": 4, "disagree": 0}, "on_each_pair's_order": {"agree": 5, "disagree": 0, "too_close_to_tell": 1}, "mean_difference": -0.103, "mean_absolute_difference_as_percent_of_the_mean_size": 15.2, "mean_absolute_difference_in_changes_between_members_as_percent_of_their_mean_size": 24.0}, "rev-vdW-DF2 against r²SCAN+rVV10": {"on_each_member's_sign": {"agree": 4, "disagree": 0}, "on_each_pair's_order": {"agree": 5, "disagree": 0, "too_close_to_tell": 1}, "mean_difference": 0.132, "mean_absolute_difference_as_percent_of_the_mean_size": 19.7, "mean_absolute_difference_in_changes_between_members_as_percent_of_their_mean_size": 16.2}, "RPBE against r²SCAN+rVV10": {"on_each_member's_sign": {"agree": 3, "disagree": 1}, "on_each_pair's_order": {"agree": 5, "disagree": 0, "too_close_to_tell": 1}, "mean_difference": 0.547, "mean_absolute_difference_as_percent_of_the_mean_size": 81.4, "mean_absolute_difference_in_changes_between_members_as_percent_of_their_mean_size": 8.3}}}, {"quantity": "the adsorption energy, in eV", "methods_and_checks": ["Plane-wave PAW DFT on slabs in the DFT code, with no zero-point terms. A learned potential proposed the structures, r²SCAN+rVV10 converged them, and any other method is a single point on those. This sort of step missed our check against measurements. Against 3 measured activation energies of hydrides' and HCl's sticking on Si(001) and Ge(001), with zero-point terms added and the lowest of our mechanisms for each, r²SCAN+rVV10 was off by 0.33 eV on average (98% of their mean size), and too low in each. On the same structures the error was 0.26 eV (77%) in HSE06-D3(BJ), 0.21 eV (62%) in rev-vdW-DF2, 0.19 eV (57%) in RPBE. An apparent activation energy of sticking is only a rough measure of the saddle's energy from the gas. RPBE has no dispersion term, so can put a state that dispersion binds, as it does a large adsorbed molecule, far too high. The methods' agreement is therefore also counted without it."], "members": [{"member": "(001)-2×1 in a cell of four dimers, at the two atoms of one dimer (bare Si and bare Si)", "r²SCAN+rVV10": -1.29, "HSE06-D3(BJ)": -1.42, "rev-vdW-DF2": -1.13, "RPBE": -0.7}, {"member": "(001)-2×1 with rebonded SB steps, at two neighbouring rebonded atoms at a step's foot (bare Si and bare Si)", "note": "Its own record lists a doubt.", "r²SCAN+rVV10": -1.35, "HSE06-D3(BJ)": -1.51, "rev-vdW-DF2": -1.17, "RPBE": -0.79}, {"member": "(001)-2×1, at the two atoms of one dimer (bare Si and bare Si)", "r²SCAN+rVV10": -1.3, "HSE06-D3(BJ)": -1.42, "rev-vdW-DF2": -1.14, "RPBE": -0.71}, {"member": "(111)-2×2 with adatoms, at an adatom and the nearest rest atom (bare Si and bare Si)", "note": "Its own record lists a doubt.", "r²SCAN+rVV10": -0.61, "HSE06-D3(BJ)": -0.84, "rev-vdW-DF2": -0.39, "RPBE": 0.02}], "agreement": {"margin": 0.03, "all methods but RPBE": {"on_each_member's_sign": {"agree": 4, "disagree": 0}, "on_each_pair's_order": {"agree": 4, "disagree": 0, "too_close_to_tell": 2}}, "all methods": {"on_each_member's_sign": {"agree": 3, "disagree": 0, "too_close_to_tell": 1}, "on_each_pair's_order": {"agree": 4, "disagree": 0, "too_close_to_tell": 2}}, "HSE06-D3(BJ) against r²SCAN+rVV10": {"on_each_member's_sign": {"agree": 4, "disagree": 0}, "on_each_pair's_order": {"agree": 5, "disagree": 0, "too_close_to_tell": 1}, "mean_difference": -0.16, "mean_absolute_difference_as_percent_of_the_mean_size": 14.1, "mean_absolute_difference_in_changes_between_members_as_percent_of_their_mean_size": 16.1}, "rev-vdW-DF2 against r²SCAN+rVV10": {"on_each_member's_sign": {"agree": 4, "disagree": 0}, "on_each_pair's_order": {"agree": 4, "disagree": 0, "too_close_to_tell": 2}, "mean_difference": 0.18, "mean_absolute_difference_as_percent_of_the_mean_size": 15.8, "mean_absolute_difference_in_changes_between_members_as_percent_of_their_mean_size": 9.0}, "RPBE against r²SCAN+rVV10": {"on_each_member's_sign": {"agree": 3, "disagree": 0, "too_close_to_tell": 1}, "on_each_pair's_order": {"agree": 5, "disagree": 0, "too_close_to_tell": 1}, "mean_difference": 0.593, "mean_absolute_difference_as_percent_of_the_mean_size": 52.1, "mean_absolute_difference_in_changes_between_members_as_percent_of_their_mean_size": 9.4}}}, {"quantity": "the reaction energy, in eV", "methods_and_checks": ["Plane-wave PAW DFT on slabs in the DFT code, with no zero-point terms. A learned potential proposed the structures, r²SCAN+rVV10 converged them, and any other method is a single point on those. This sort of step missed our check against measurements. Against 3 measured activation energies of hydrides' and HCl's sticking on Si(001) and Ge(001), with zero-point terms added and the lowest of our mechanisms for each, r²SCAN+rVV10 was off by 0.33 eV on average (98% of their mean size), and too low in each. On the same structures the error was 0.26 eV (77%) in HSE06-D3(BJ), 0.21 eV (62%) in rev-vdW-DF2, 0.19 eV (57%) in RPBE. An apparent activation energy of sticking is only a rough measure of the saddle's energy from the gas. RPBE has no dispersion term, so can put a state that dispersion binds, as it does a large adsorbed molecule, far too high. The methods' agreement is therefore also counted without it."], "members": [{"member": "(001)-2×1 in a cell of four dimers, at the two atoms of one dimer (bare Si and bare Si)", "r²SCAN+rVV10": -2.39, "HSE06-D3(BJ)": -2.43, "rev-vdW-DF2": -2.15, "RPBE": -1.75}, {"member": "(001)-2×1 with rebonded SB steps, at two neighbouring rebonded atoms at a step's foot (bare Si and bare Si)", "note": "Its own record lists a doubt.", "r²SCAN+rVV10": -2.58, "HSE06-D3(BJ)": -2.64, "rev-vdW-DF2": -2.29, "RPBE": -1.91}, {"member": "(001)-2×1, at the two atoms of one dimer (bare Si and bare Si)", "r²SCAN+rVV10": -2.39, "HSE06-D3(BJ)": -2.42, "rev-vdW-DF2": -2.14, "RPBE": -1.74}, {"member": "(111)-2×2 with adatoms, at an adatom and the nearest rest atom (bare Si and bare Si)", "note": "Its own record lists a doubt.", "r²SCAN+rVV10": -2.03, "HSE06-D3(BJ)": -2.22, "rev-vdW-DF2": -1.81, "RPBE": -1.43}], "agreement": {"margin": 0.03, "all methods but RPBE": {"on_each_member's_sign": {"agree": 4, "disagree": 0}, "on_each_pair's_order": {"agree": 5, "disagree": 0, "too_close_to_tell": 1}}, "all methods": {"on_each_member's_sign": {"agree": 4, "disagree": 0}, "on_each_pair's_order": {"agree": 5, "disagree": 0, "too_close_to_tell": 1}}, "HSE06-D3(BJ) against r²SCAN+rVV10": {"on_each_member's_sign": {"agree": 4, "disagree": 0}, "on_each_pair's_order": {"agree": 5, "disagree": 0, "too_close_to_tell": 1}, "mean_difference": -0.08, "mean_absolute_difference_as_percent_of_the_mean_size": 3.4, "mean_absolute_difference_in_changes_between_members_as_percent_of_their_mean_size": 30.3}, "rev-vdW-DF2 against r²SCAN+rVV10": {"on_each_member's_sign": {"agree": 4, "disagree": 0}, "on_each_pair's_order": {"agree": 5, "disagree": 0, "too_close_to_tell": 1}, "mean_difference": 0.25, "mean_absolute_difference_as_percent_of_the_mean_size": 10.6, "mean_absolute_difference_in_changes_between_members_as_percent_of_their_mean_size": 13.3}, "RPBE against r²SCAN+rVV10": {"on_each_member's_sign": {"agree": 4, "disagree": 0}, "on_each_pair's_order": {"agree": 5, "disagree": 0, "too_close_to_tell": 1}, "mean_difference": 0.64, "mean_absolute_difference_as_percent_of_the_mean_size": 27.3, "mean_absolute_difference_in_changes_between_members_as_percent_of_their_mean_size": 13.3}}}]}